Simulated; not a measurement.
{"formula": "CsRbCoCl4", "space_group": "P2_1/m", "property": "band gap", "method": {"name": "HSE06, without phonons or spin–orbit coupling", "program": "dft", "known_error": "In our tests on 44 magnetic insulators of 3d metals, HSE06 missed the measured gap, mostly an edge of absorption, by 0.7 eV on average, and was usually too wide."}, "notes": ["Whether the gap is direct is judged in the zone of the magnetic cell, which is twice as large as the crystal's primitive cell and folds its bands.", "Excitations within a partly filled d shell can absorb light far below this gap.", "The remaining notes are on the crystal's structure and ground state.", "r²SCAN+U+rVV10 can choose the wrong magnetic order, or give one to a crystal that really has none."], "structure": {"cell": {"a": 6.55, "b": 7.117, "c": 9.898, "beta": 111.99}, "sites": [["Cs", "2e", 0.1432, 0.25, 0.3984], ["Rb", "2e", 0.3042, 0.25, 0.9752], ["Co", "2e", 0.6673, 0.25, 0.7775], ["Cl", "2e", 0.8416, 0.25, 0.027], ["Cl", "2e", 0.9033, 0.25, 0.6602], ["Cl", "4f", 0.4492, -0.0072, 0.7204]], "relaxed_in": "r²SCAN+U+rVV10 (U = 2.3 eV on Co)", "starting_structure": "a calculated one from the Alexandria database"}, "values": {"band_gap_eV": 4.68, "gap_type": "indirect, but nearly direct", "least_direct_gap_eV": 4.7, "sizes_of_the_largest_moments_within_atomic_spheres_μB": {"Co": 2.58}}, "ground_state": {"method": "r²SCAN+U+rVV10", "program": "dft", "energy_above_hull_meV_per_atom": 8, "band_gap_eV": 3.64, "magnetic_order": "antiferromagnetic"}, "run_times": {"this_property": ["HSE06 single point with band energies (28 atoms, 9 k-points, bands at 10 k-points, spin-polarised): 1.7 min on 32 vCPUs (Intel Xeon)."]}}